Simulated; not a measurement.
{"material": "amorphous Be₀.₈Al₀.₂O₁.₁ on monolayer MoS₂", "family": "amorphous insulators on monolayer channels", "design": {"channel": "MoS2", "host": "Be", "guest": "Al", "share": 0.2, "nitrogen": 0}, "what": "one periodic stack of amorphous Be₀.₈Al₀.₂O₁.₁ and monolayer MoS₂, with two interfaces", "formula": "Al16Be64Mo12H8O92S24", "method": "A stack is periodic, with one perfect trigonal prismatic sheet of 12 formula units between the two faces of a film of the insulator. The film was melted and quenched alone by the learned potential PET-MAD, with every mass set to 25 u, and four hydrogens on each face, which extra anions balance (two H₂O in an oxide). Restraints kept it within 21 Å, the anions apart, and each hydrogen on an anion near its face. That potential, with D3's dispersion, laid the sheet on the film and set the stack's height. Then r²SCAN+rVV10 relaxed its atoms for up to about eight steps at Γ, and r²SCAN at one other k-point lined up the sheet and the film's middle by the potentials at their atoms. The insulator's edges are medians over 6 cells of the glass alone, which PET-MAD quenched and r²SCAN relaxed. They are from PBE0 with 1/ε∞ of exact exchange, in one snapshot of PET-MAD's zero-point and 300 K vibrations. The sheet is cut from the 2H crystal, as r²SCAN+rVV10 relaxes that. Its edges are the free sheet's in HSE06, each moved as spin–orbit coupling moves r²SCAN's. The code is our DFT code, but for the crystal, the spin–orbit shifts and the glass's ε∞, which are VASP's.", "check_against_measurements": {"summary": "This method failed its check, against 20 barriers for holes by photoemission on MoS₂ and WS₂ of one or more layers. A change of insulator was 1.31 eV off (root mean square), where 0.5 was allowed and predicting no change gives 1.28. The values were 1.0 eV off, and the worst, one each of TiO₂ and ZnO, 2.5 eV. Three changes of channel on silica were 0.95 eV off, against 0.57. Six conduction edges by internal photoemission were from 0.4 eV too low to 1.4 eV too high. These figures are from before hydrogen was tethered to the anions in the melt. The channel's gap, which the barrier for electrons subtracts, is unchecked, as are the density, the permittivity and the bonds.", "properties": {}}, "caveats": ["The barriers rest on the dipoles of the film's faces, which the potential and the assumed amount of hydrogen set, and the standard errors leave that out. The potential feels no long-range field, and nothing keeps a film unpolarised. So a stack's barriers are for the film's middle, between faces whose own can differ by 2 eV. An insulator that is grown on a sheet may meet it quite differently, and its screening of the sheet's gap isn't included.", "A stack has a gap if r²SCAN gives it over 0.3 eV at its one k-point. The others are averaged in, and the mean is unsound if they are the majority.", "By our own rule, a cell is partly crystallised if its cations' strongest Bragg peak is over half a perfect crystal's. Glassy ones have 0.15 to 0.4 of it, and some lie between.", "The hybrid's gaps of these glasses can miss those of real films by about 2 eV either way. Silica's is 9.9 eV against a measured 8.9 (Afanas'ev and Stesmans, 2000).", "The quick quench leaves defects in some films, such as molecules of water, or silicon with under four anions."], "this_stack": {"electron_barrier_ev": 3.958, "hole_barrier_ev": 1.954, "r2scan_gap_at_one_k_point_ev": 1.876}, "mean_of_all_stacks": {"electron_barrier_ev": 3.667, "hole_barrier_ev": 2.246, "percent_with_a_gap": 100.0}, "partly_crystallised": false, "strongest_bragg_peak_of_the_cations": 0.156, "closest_pair_across_without_hydrogen": {"atoms": "S–O", "angstrom": 2.76}, "hydrogens_on_no_anion": 0, "oxygens_with_two_or_more_hydrogens": 0, "quench_ps": 15.3, "structure_from_learned_potential": {"lattice_angstrom": [[11.0, 0.0, 0.0], [-5.5, 9.526, 0.0], [0.0, 0.0, 25.191]], "sites_fractional": [["Mo", 0.1689, 0.6824, 0.0609], ["S", 0.835, 0.3519, 0.0014], ["S", 0.8354, 0.35, 0.1239], ["Mo", 0.3356, 0.0157, 0.0604], ["S", 0.0014, 0.6815, 0.9995], ["S", 0.0033, 0.6833, 0.1229], ["Mo", 0.169, 0.1828, 0.0602], ["S", 0.835, 0.8496, 0.9993], ["S", 0.8355, 0.8492, 0.1229], ["Mo", 0.3344, 0.5153, 0.0605], ["S", 0.0007, 0.1825, 0.9995], ["S", 0.0024, 0.1822, 0.1226], ["Mo", 0.5014, 0.8496, 0.061], ["S", 0.1674, 0.5151, 0.9992], ["S", 0.1695, 0.5167, 0.1228], ["Mo", 0.5018, 0.3488, 0.0606], ["S", 0.1686, 0.0156, 0.9985], ["S", 0.1702, 0.0176, 0.1214], ["Mo", 0.6684, 0.6825, 0.061], ["S", 0.3356, 0.3494, 0.9987], ["S", 0.3359, 0.3495, 0.1218], ["Mo", 0.8348, 0.0153, 0.0613], ["S", 0.5019, 0.6831, 0.9992], ["S", 0.5001, 0.6826, 0.1219], ["Mo", 0.6683, 0.1828, 0.0618], ["S", 0.3354, 0.8487, 0.9991], ["S", 0.3347, 0.8497, 0.1225], ["Mo", 0.8353, 0.5167, 0.0621], ["S", 0.5031, 0.1828, 0.9991], ["S", 0.5005, 0.1823, 0.1228], ["Mo", 0.0021, 0.8491, 0.0608], ["S", 0.6695, 0.516, 0.9995], ["S", 0.6673, 0.5151, 0.1229], ["Mo", 0.002, 0.3497, 0.0616], ["S", 0.6689, 0.0166, 0.9997], ["S", 0.6681, 0.0153, 0.1231], ["O", 0.7931, 0.4714, 0.8431], ["Be", 0.8825, 0.2654, 0.7589], ["O", 0.1524, 0.6005, 0.553], ["Be", 0.6637, 0.776, 0.5887], ["Be", 0.8229, 0.8073, 0.792], ["O", 0.9713, 0.2696, 0.4302], ["O", 0.8306, 0.5041, 0.4396], ["Be", 0.0548, 0.7628, 0.2738], ["Be", 0.5225, 0.3884, 0.7065], ["O", 0.3852, 0.9749, 0.4315], ["Al", 0.3254, 0.2689, 0.278], ["Be", 0.6022, 0.6809, 0.7712], ["Be", 0.178, 0.8487, 0.6785], ["O", 0.6808, 0.0161, 0.7193], ["O", 0.9825, 0.4038, 0.8016], ["O", 0.8491, 0.1217, 0.639], ["O", 0.0247, 0.0204, 0.6347], ["Be", 0.5714, 0.2728, 0.3242], ["O", 0.5389, 0.5107, 0.4516], ["O", 0.3153, 0.9865, 0.6586], ["Be", 0.8631, 0.0536, 0.2974], ["O", 0.3671, 0.2161, 0.4203], ["O", 0.0481, 0.7056, 0.3965], ["Be", 0.6006, 0.7485, 0.2705], ["Be", 0.9807, 0.6517, 0.6798], ["O", 0.4008, 0.416, 0.7269], ["Be", 0.0332, 0.7993, 0.7482], ["O", 0.6179, 0.5129, 0.659], ["Be", 0.5536, 0.3316, 0.5517], ["Be", 0.7831, 0.4294, 0.4953], ["Be", 0.3077, 0.0024, 0.297], ["O", 0.9773, 0.8478, 0.7955], ["Al", 0.7663, 0.927, 0.5135], ["Al", 0.5392, 0.0319, 0.3203], ["Be", 0.4166, 0.533, 0.4307], ["Be", 0.3802, 0.6842, 0.8189], ["Be", 0.4106, 0.9118, 0.6459], ["Be", 0.083, 0.2248, 0.2908], ["Be", 0.9261, 0.2866, 0.486], ["O", 0.1307, 0.5463, 0.4486], ["O", 0.3906, 0.9148, 0.2816], ["O", 0.8745, 0.5364, 0.6391], ["O", 0.6492, 0.9021, 0.5653], ["O", 0.5944, 0.6251, 0.2329], ["O", 0.0582, 0.0928, 0.4081], ["Al", 0.3009, 0.7348, 0.3003], ["O", 0.2069, 0.3729, 0.7934], ["O", 0.1176, 0.1008, 0.8392], ["Be", 0.3389, 0.3047, 0.5677], ["O", 0.2914, 0.5616, 0.6663], ["Be", 0.8427, 0.703, 0.5256], ["Be", 0.7914, 0.0164, 0.7587], ["O", 0.1754, 0.115, 0.7306], ["O", 0.8352, 0.0287, 0.3601], ["O", 0.2734, 0.098, 0.2594], ["Be", 0.9644, 0.9914, 0.3593], ["O", 0.5702, 0.7115, 0.7114], ["O", 0.7295, 0.2262, 0.7896], ["O", 0.0006, 0.3853, 0.6147], ["Be", 0.5409, 0.9528, 0.5733], ["Al", 0.3342, 0.9207, 0.7932], ["O", 0.9171, 0.3583, 0.7055], ["Be", 0.0419, 0.8158, 0.3624], ["O", 0.6735, 0.201, 0.3035], ["O", 0.7122, 0.7329, 0.5247], ["O", 0.1474, 0.8984, 0.3178], ["Be", 0.6515, 0.678, 0.6633], ["O", 0.9756, 0.7776, 0.5786], ["Be", 0.1532, 0.4831, 0.8008], ["Be", 0.5924, 0.5724, 0.5083], ["O", 0.939, 0.6006, 0.7427], ["O", 0.518, 0.4569, 0.5514], ["O", 0.2016, 0.3015, 0.2411], ["Be", 0.496, 0.5015, 0.6097], ["Be", 0.7978, 0.4277, 0.385], ["O", 0.2274, 0.9254, 0.8467], ["Be", 0.0953, 0.1204, 0.6799], ["O", 0.4005, 0.19, 0.5695], ["O", 0.1199, 0.6562, 0.2795], ["O", 0.0647, 0.3328, 0.5199], ["O", 0.7159, 0.9189, 0.2659], ["O", 0.2388, 0.597, 0.8496], ["Be", 0.8123, 0.7139, 0.3294], ["Be", 0.261, 0.0982, 0.5395], ["O", 0.8037, 0.2955, 0.5064], ["Be", 0.2429, 0.652, 0.6972], ["O", 0.0097, 0.8059, 0.6838], ["O", 0.8071, 0.5455, 0.5392], ["Al", 0.2242, 0.242, 0.4001], ["O", 0.5281, 0.6583, 0.6163], ["O", 0.933, 0.2207, 0.2883], ["Be", 0.066, 0.1916, 0.5304], ["Be", 0.0104, 0.501, 0.7485], ["Be", 0.1414, 0.6426, 0.402], ["Al", 0.4153, 0.8152, 0.4135], ["Be", 0.703, 0.0666, 0.6609], ["O", 0.78, 0.7966, 0.6324], ["O", 0.0446, 0.8597, 0.2293], ["O", 0.5977, 0.3093, 0.493], ["O", 0.4347, 0.836, 0.7964], ["O", 0.2215, 0.9494, 0.5227], ["O", 0.7218, 0.6489, 0.7831], ["O", 0.2301, 0.2804, 0.3323], ["O", 0.7694, 0.9934, 0.4516], ["O", 0.8943, 0.4258, 0.3391], ["O", 0.2646, 0.404, 0.4312], ["O", 0.7233, 0.8698, 0.7853], ["Be", 0.6463, 0.1978, 0.5087], ["Al", 0.2764, 0.3996, 0.6773], ["Be", 0.1223, 0.4002, 0.4444], ["O", 0.5384, 0.049, 0.5257], ["O", 0.1037, 0.2642, 0.6801], ["O", 0.3708, 0.84, 0.5883], ["O", 0.4501, 0.2355, 0.6819], ["O", 0.9308, 0.1495, 0.7673], ["Al", 0.771, 0.5252, 0.7757], ["Be", 0.3845, 0.0903, 0.3995], ["Be", 0.9703, 0.565, 0.309], ["O", 0.4126, 0.8068, 0.689], ["Be", 0.9262, 0.1154, 0.4158], ["O", 0.8979, 0.6551, 0.2997], ["O", 0.4414, 0.0953, 0.7695], ["Be", 0.0743, 0.438, 0.5632], ["O", 0.6285, 0.3762, 0.7501], ["O", 0.1493, 0.6967, 0.6573], ["Al", 0.5416, 0.3569, 0.4341], ["Be", 0.2283, 0.7054, 0.5991], ["O", 0.9269, 0.0507, 0.5437], ["O", 0.645, 0.6598, 0.3234], ["Be", 0.9458, 0.854, 0.6342], ["Be", 0.4462, 0.6808, 0.6639], ["Be", 0.8411, 0.281, 0.3089], ["O", 0.6354, 0.3537, 0.3779], ["O", 0.3516, 0.7709, 0.4818], ["O", 0.5658, 0.9413, 0.3737], ["O", 0.4597, 0.6097, 0.8027], ["O", 0.9574, 0.7701, 0.482], ["Al", 0.833, 0.3303, 0.842], ["Be", 0.9743, 0.2691, 0.6578], ["O", 0.6392, 0.3188, 0.6018], ["O", 0.3432, 0.3774, 0.6189], ["Be", 0.5867, 0.5308, 0.2808], ["Be", 0.1001, 0.9622, 0.8291], ["Be", 0.0639, 0.8436, 0.5258], ["Al", 0.4857, 0.1631, 0.6262], ["Be", 0.7056, 0.4558, 0.632], ["Be", 0.9134, 0.0471, 0.6074], ["Be", 0.9203, 0.4239, 0.6508], ["O", 0.4747, 0.6812, 0.4061], ["Al", 0.5457, 0.8525, 0.739], ["O", 0.1739, 0.5861, 0.7511], ["Al", 0.1072, 0.1876, 0.7843], ["Be", 0.708, 0.9699, 0.3956], ["Al", 0.3213, 0.0902, 0.718], ["O", 0.2757, 0.7206, 0.369], ["Be", 0.5163, 0.6771, 0.3484], ["O", 0.4489, 0.7019, 0.2974], ["Al", 0.3681, 0.9348, 0.5008], ["Be", 0.3626, 0.4612, 0.7785], ["O", 0.5652, 0.0489, 0.6319], ["Be", 0.911, 0.6157, 0.5837], ["O", 0.9098, 0.8314, 0.3663], ["Be", 0.5973, 0.2262, 0.7678], ["O", 0.2031, 0.8739, 0.7444], ["O", 0.8343, 0.2567, 0.9007], ["O", 0.4328, 0.1113, 0.3402], ["Be", 0.1091, 0.9902, 0.272], ["O", 0.2079, 0.2013, 0.5332], ["Be", 0.9388, 0.6617, 0.4401], ["O", 0.0123, 0.0485, 0.2955], ["Be", 0.2141, 0.636, 0.496], ["O", 0.5114, 0.3696, 0.2873], ["H", 0.1738, 0.2746, 0.205], ["H", 0.5544, 0.5981, 0.1981], ["H", 0.721, 0.9479, 0.2294], ["H", 0.1015, 0.8826, 0.1981], ["H", 0.244, 0.5524, 0.8816], ["H", 0.7977, 0.5263, 0.8734], ["H", 0.2731, 0.98, 0.8778], ["H", 0.8759, 0.1986, 0.9043]]}, "structure_after_r2scan": {"lattice_angstrom": [[11.0, 0.0, 0.0], [-5.5, 9.526, 0.0], [0.0, 0.0, 25.191]], "sites_fractional": [["Mo", 0.1721, 0.713, 0.0533], ["S", 0.8384, 0.3819, 0.9926], ["S", 0.8386, 0.38, 0.1163], ["Mo", 0.3387, 0.0465, 0.0535], ["S", 0.0049, 0.7129, 0.9915], ["S", 0.0061, 0.713, 0.1154], ["Mo", 0.1721, 0.2131, 0.0537], ["S", 0.8387, 0.88, 0.9916], ["S", 0.8385, 0.8791, 0.1159], ["Mo", 0.3384, 0.5462, 0.0534], ["S", 0.0056, 0.2131, 0.9922], ["S", 0.0052, 0.213, 0.1159], ["Mo", 0.5051, 0.88, 0.0539], ["S", 0.1711, 0.5454, 0.9915], ["S", 0.1722, 0.5467, 0.1155], ["Mo", 0.5055, 0.3795, 0.0532], ["S", 0.1718, 0.0464, 0.9915], ["S", 0.1723, 0.0466, 0.1155], ["Mo", 0.672, 0.7132, 0.0535], ["S", 0.3383, 0.3794, 0.9913], ["S", 0.3399, 0.3804, 0.1153], ["Mo", 0.8385, 0.046, 0.0539], ["S", 0.5052, 0.7136, 0.9916], ["S", 0.5048, 0.713, 0.1155], ["Mo", 0.6723, 0.2135, 0.0539], ["S", 0.339, 0.8799, 0.9914], ["S", 0.3379, 0.8797, 0.1157], ["Mo", 0.8388, 0.5469, 0.0542], ["S", 0.5059, 0.2128, 0.9914], ["S", 0.505, 0.2132, 0.1156], ["Mo", 0.0053, 0.8798, 0.0536], ["S", 0.6728, 0.5468, 0.9915], ["S", 0.6714, 0.546, 0.1154], ["Mo", 0.0048, 0.3798, 0.0539], ["S", 0.6716, 0.0463, 0.9922], ["S", 0.6719, 0.0463, 0.116], ["O", 0.7905, 0.4633, 0.8466], ["Be", 0.8821, 0.2591, 0.7617], ["O", 0.1513, 0.5929, 0.5547], ["Be", 0.6624, 0.7696, 0.5901], ["Be", 0.8212, 0.8011, 0.7956], ["O", 0.972, 0.264, 0.4309], ["O", 0.8301, 0.4998, 0.4406], ["Be", 0.053, 0.7575, 0.2736], ["Be", 0.5209, 0.3805, 0.7091], ["O", 0.385, 0.9709, 0.4312], ["Al", 0.3253, 0.2635, 0.2777], ["Be", 0.6007, 0.672, 0.7736], ["Be", 0.1775, 0.8406, 0.6809], ["O", 0.6814, 0.0105, 0.7222], ["O", 0.9814, 0.3977, 0.8048], ["O", 0.8483, 0.1138, 0.641], ["O", 0.0248, 0.0137, 0.6374], ["Be", 0.5714, 0.2684, 0.3248], ["O", 0.5364, 0.5044, 0.4534], ["O", 0.3137, 0.978, 0.6609], ["Be", 0.862, 0.0498, 0.2971], ["O", 0.3659, 0.2116, 0.4202], ["O", 0.0482, 0.7037, 0.3979], ["Be", 0.5982, 0.7438, 0.2698], ["Be", 0.9775, 0.6439, 0.6833], ["O", 0.3996, 0.4092, 0.7295], ["Be", 0.0347, 0.7999, 0.7507], ["O", 0.617, 0.507, 0.6613], ["Be", 0.5536, 0.3259, 0.5537], ["Be", 0.7837, 0.4234, 0.4963], ["Be", 0.3072, 0.9977, 0.2972], ["O", 0.9766, 0.8432, 0.7986], ["Al", 0.7676, 0.9203, 0.5144], ["Al", 0.5382, 0.027, 0.3211], ["Be", 0.4165, 0.5284, 0.4311], ["Be", 0.3808, 0.6783, 0.8224], ["Be", 0.4107, 0.9043, 0.6485], ["Be", 0.0829, 0.2203, 0.2899], ["Be", 0.9268, 0.2798, 0.4872], ["O", 0.1289, 0.5414, 0.4492], ["O", 0.3898, 0.9101, 0.2822], ["O", 0.873, 0.5302, 0.6417], ["O", 0.648, 0.8947, 0.5657], ["O", 0.5889, 0.619, 0.2314], ["O", 0.0583, 0.0874, 0.407], ["Al", 0.2989, 0.7293, 0.3004], ["O", 0.2062, 0.3666, 0.7968], ["O", 0.1174, 0.0958, 0.843], ["Be", 0.3375, 0.2974, 0.5703], ["O", 0.2916, 0.5555, 0.6694], ["Be", 0.8428, 0.6958, 0.5276], ["Be", 0.7911, 0.011, 0.7623], ["O", 0.1745, 0.1081, 0.7338], ["O", 0.8341, 0.0238, 0.3598], ["O", 0.2728, 0.0924, 0.259], ["Be", 0.9633, 0.9866, 0.3586], ["O", 0.5717, 0.7061, 0.7141], ["O", 0.7286, 0.2195, 0.793], ["O", 0.999, 0.3794, 0.6173], ["Be", 0.5382, 0.9437, 0.5747], ["Al", 0.3339, 0.9142, 0.7961], ["O", 0.9152, 0.3506, 0.7082], ["Be", 0.0431, 0.8142, 0.3637], ["O", 0.6729, 0.1956, 0.3042], ["O", 0.712, 0.7254, 0.5261], ["O", 0.146, 0.8935, 0.3178], ["Be", 0.6511, 0.6726, 0.6653], ["O", 0.977, 0.7706, 0.581], ["Be", 0.1521, 0.4765, 0.8038], ["Be", 0.5912, 0.5661, 0.5101], ["O", 0.9363, 0.5916, 0.7456], ["O", 0.5186, 0.4515, 0.5536], ["O", 0.2036, 0.2973, 0.2397], ["Be", 0.4954, 0.4956, 0.6119], ["Be", 0.7969, 0.4234, 0.3859], ["O", 0.2264, 0.92, 0.8495], ["Be", 0.0945, 0.1139, 0.6828], ["O", 0.4003, 0.1838, 0.5721], ["O", 0.1181, 0.6512, 0.2789], ["O", 0.0614, 0.3236, 0.5227], ["O", 0.7152, 0.9136, 0.2647], ["O", 0.2389, 0.5909, 0.8529], ["Be", 0.8119, 0.7089, 0.3291], ["Be", 0.2617, 0.0923, 0.5415], ["O", 0.8025, 0.2876, 0.5064], ["Be", 0.241, 0.6441, 0.7002], ["O", 0.0084, 0.7991, 0.6868], ["O", 0.8093, 0.539, 0.5408], ["Al", 0.2236, 0.2375, 0.3996], ["O", 0.5271, 0.6527, 0.6187], ["O", 0.9333, 0.2173, 0.2879], ["Be", 0.0655, 0.1842, 0.5327], ["Be", 0.0091, 0.4947, 0.7516], ["Be", 0.1405, 0.6392, 0.4027], ["Al", 0.4142, 0.8098, 0.4138], ["Be", 0.7024, 0.0599, 0.6633], ["O", 0.7797, 0.7906, 0.6338], ["O", 0.0463, 0.856, 0.2279], ["O", 0.5962, 0.3032, 0.4946], ["O", 0.4349, 0.8299, 0.7999], ["O", 0.2219, 0.9438, 0.5241], ["O", 0.7215, 0.6424, 0.7863], ["O", 0.229, 0.2751, 0.3315], ["O", 0.7721, 0.987, 0.4521], ["O", 0.8932, 0.4218, 0.3395], ["O", 0.2636, 0.3999, 0.4299], ["O", 0.7228, 0.8645, 0.789], ["Be", 0.6448, 0.1906, 0.5102], ["Al", 0.2754, 0.393, 0.6797], ["Be", 0.1218, 0.397, 0.4421], ["O", 0.5354, 0.0416, 0.5272], ["O", 0.1028, 0.2578, 0.6826], ["O", 0.3716, 0.8295, 0.5918], ["O", 0.4499, 0.2276, 0.6845], ["O", 0.9308, 0.1437, 0.771], ["Al", 0.7696, 0.5177, 0.7786], ["Be", 0.3831, 0.086, 0.3994], ["Be", 0.9678, 0.5592, 0.3079], ["O", 0.4132, 0.8012, 0.6926], ["Be", 0.927, 0.1099, 0.4166], ["O", 0.8953, 0.6495, 0.2982], ["O", 0.4408, 0.0882, 0.7722], ["Be", 0.0717, 0.4301, 0.5654], ["O", 0.6272, 0.3689, 0.753], ["O", 0.1481, 0.6888, 0.6601], ["Al", 0.5402, 0.3509, 0.4356], ["Be", 0.228, 0.6966, 0.6015], ["O", 0.9271, 0.0416, 0.5457], ["O", 0.6447, 0.6555, 0.3224], ["Be", 0.9457, 0.8472, 0.6364], ["Be", 0.4457, 0.6753, 0.6668], ["Be", 0.8406, 0.2765, 0.3094], ["O", 0.6341, 0.3489, 0.3789], ["O", 0.3488, 0.7653, 0.4822], ["O", 0.5655, 0.9364, 0.3743], ["O", 0.4591, 0.6028, 0.8054], ["O", 0.9577, 0.7654, 0.4841], ["Al", 0.8322, 0.3236, 0.8452], ["Be", 0.9733, 0.2616, 0.6597], ["O", 0.6393, 0.3132, 0.6038], ["O", 0.3424, 0.3713, 0.6212], ["Be", 0.5856, 0.5264, 0.2802], ["Be", 0.1001, 0.9571, 0.8323], ["Be", 0.0643, 0.8382, 0.5282], ["Al", 0.4864, 0.157, 0.6285], ["Be", 0.7046, 0.4501, 0.6343], ["Be", 0.912, 0.038, 0.6096], ["Be", 0.9172, 0.416, 0.6534], ["O", 0.4741, 0.6759, 0.4059], ["Al", 0.5464, 0.8466, 0.7423], ["O", 0.1726, 0.5792, 0.7542], ["Al", 0.1071, 0.1815, 0.7876], ["Be", 0.7084, 0.9653, 0.3963], ["Al", 0.3202, 0.0821, 0.7204], ["O", 0.2744, 0.7159, 0.3692], ["Be", 0.516, 0.6734, 0.3482], ["O", 0.4477, 0.6973, 0.2972], ["Al", 0.3673, 0.9308, 0.5001], ["Be", 0.3616, 0.4543, 0.7812], ["O", 0.5647, 0.0422, 0.6342], ["Be", 0.9124, 0.6082, 0.5858], ["O", 0.909, 0.8268, 0.3659], ["Be", 0.5965, 0.2189, 0.7705], ["O", 0.203, 0.8694, 0.7472], ["O", 0.8406, 0.2425, 0.9019], ["O", 0.4316, 0.107, 0.3402], ["Be", 0.1082, 0.9858, 0.2717], ["O", 0.2084, 0.1955, 0.5349], ["Be", 0.9386, 0.6579, 0.4417], ["O", 0.0111, 0.0435, 0.2946], ["Be", 0.2118, 0.6295, 0.4974], ["O", 0.5112, 0.3655, 0.2869], ["H", 0.1763, 0.2704, 0.2034], ["H", 0.5327, 0.5845, 0.2], ["H", 0.7241, 0.941, 0.2278], ["H", 0.1132, 0.8837, 0.1995], ["H", 0.2438, 0.5442, 0.8844], ["H", 0.8007, 0.5234, 0.876], ["H", 0.2722, 0.9731, 0.8809], ["H", 0.8658, 0.1716, 0.8955]]}, "definitions": "The barrier for holes is the channel's valence edge less the insulator's, and that for electrons is the insulator's conduction edge less the channel's. By our own rule, the glass's valence edge passes over one filled level for every 20 anions, which in oxides usually puts it 0.2 to 0.7 eV under the highest, and with nitrogen can put it further. Its conduction edge passes over up to as many empty levels that are spread over fewer than ten atoms.", "run_times": ["r²SCAN and HSE06 on the channel in our DFT code, 2 runs (3 to 12 atoms): 8 to 30 s each on 16 vCPUs (AMD EPYC, Intel Xeon).", "melt, quench and vibrations of the glass with PET-MAD, 6 runs (147 atoms): 2,526 to 6,368 s each on 4 vCPUs (AMD EPYC).", "r²SCAN relaxation of the glass in our DFT code, 6 runs (147 atoms): 114 to 233 s each on 16 vCPUs (AMD EPYC).", "levels of the glass in our DFT code, once with HSE06 and twice with dielectric-dependent PBE0, 6 runs (147 atoms): 139 to 283 s each on 16 vCPUs (AMD EPYC, Intel Xeon).", "melt and quench of the film with PET-MAD, 16 runs (180 atoms): 2,249 to 5,730 s each on 4 vCPUs (AMD EPYC, Intel Xeon).", "relaxation of the sheet on the film with PET-MAD and D3, 16 runs (216 atoms): 363 to 1,248 s each on 4 vCPUs (AMD EPYC).", "r²SCAN+rVV10 relaxation of the stack in our DFT code, 16 runs (216 atoms): 49 to 238 s each on 16 vCPUs (AMD EPYC, Intel Xeon)."]}